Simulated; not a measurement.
{"formula": "BaCu2SnS4", "space_group": "P3_121", "property": "point defect", "of": {"defect": "Cu vacancy"}, "method": {"name": "HSE06 supercell at one k-point, with the atoms held where r²SCAN left them after a search in PBEsol, and corrected for its size", "program": "VASP 6.6.1, with our DFT code for the band gap and the permittivities, and pydefect 0.10.1 for the correction"}, "notes": ["Charges from +1 to −1 were calculated, in a supercell of 72 atoms whose images lie 11.1 Å apart. There, at one mean-value k-point, away from Γ, VASP relaxed six defect structures with PBEsol, and then, with r²SCAN, the best at each charge that the defect held. A relaxation stops, often at its first step in the second functional, once it is predicted to gain under 4 meV more in the first or 8 meV in the second, and that gain is counted. One that runs out of steps may have up to 50 meV left. The size correction (after Kumagai and Oba) uses a static permittivity of 11.2 to 11.8 by axis.", "A shallow level's depth isn't the hybrid's own, since the model takes its mass and permittivity from the study in r²SCAN.", "The remaining notes are on the crystal's structure and ground state.", "r²SCAN puts Cu's and Ag's filled d levels too high, so such a compound's gap is typically 0.6 to 1.1 eV too narrow, and can close."], "caution": "Some of these results are doubtful; see the notes after them.", "structure": {"cell": {"a": 6.389, "c": 15.718}, "sites": [["Ba", "3a", 0.4261, 0, "1/3"], ["Cu", "6c", 0.0635, 0.4321, 0.4214], ["Sn", "3b", 0.2945, 0, "5/6"], ["S", "6c", 0.0601, 0.5582, 0.0469], ["S", "6c", 0.1124, 0.7653, 0.502]], "relaxed_in": "r²SCAN", "starting_structure": "a calculated one from the Materials Project"}, "values": {"host_band_gap_eV": 1.6, "stable_charges": [0, -1], "transition_levels": [{"charges": "0/-1", "above_valence_band_eV": 0.07, "below_conduction_band_eV": 1.53, "kind": "shallow acceptor"}]}, "ground_state": {"method": "r²SCAN", "program": "our DFT code", "energy_above_hull_meV_per_atom": 0, "magnetic_order": "none"}, "notes_on_the_results": {"notes": ["VASP then ran HSE06 on two of the defect's structures and on the perfect cell, with the atoms held. Those are the states that were stable in r²SCAN or might become so, and the hybrid hasn't tested any other charge. The valence-band top is the perfect cell's highest level, moved by r²SCAN's step from its k-point to the true top, and the gap of 1.6 eV is HSE06's by our DFT code. These values leave out spin–orbit coupling, which narrows the ground state's gap by 0.02 eV.", "As the Fermi level rises through the gap, the defect's charge goes from 0 to −1. (0/−1) is shallow: no deeper state of its hole was found, and a hydrogen-like model with a calculated band mass of 0.7 free-electron masses binds it by roughly 0.07 eV. No positive state was found to be stable in the gap.", "Counting from the valence-band top, the study from r²SCAN's energies, in the same gap, has (0/−1) shallow, about 0.07 eV from the valence-band top by a hydrogen-like model.", "At a charge of −1, its 4 nearest S (at first 2.31 to 2.37 Å away) move about 0.05 Å outwards.", "In HSE06 some of the charge is in a band at a charge of 0, so that state is left out.", "These further numbers aren't settled. A state at a charge of 0 isn't counted, since some of the charge is in a band. If it is counted, then by HSE06's own states, at 0 and −1, (0/−1) lies 0.03 eV above the valence-band top. The energy of so spread a hole depends on the cell. At its one k-point, the perfect crystal's highest filled level lies 0.14 eV below the valence-band top, and the hole gains up to 0.08 eV by exchange with itself."], "on_the_method": {"known_error": "This sort of defect wasn't checked systematically, but donors' levels deeper than 0.1 eV were 0.3 eV from measured ones on average, and anion vacancies' 0.5 eV."}}, "run_times": {"this_property": ["Our DFT code, HSE06 single point with band energies (24 atoms, 36 k-points, bands at 1 k-point): 5.0 min on 16 vCPUs (AMD EPYC).", "Our DFT code, r²SCAN single point with band energies (24 atoms, 50 k-points, bands at 4 k-points): 34 s on 4 vCPUs (AMD EPYC).", "Our DFT code, r²SCAN DFPT Γ-point phonons, permittivity and Born charges with their ground state (24 atoms, 72 k-points, further k-points of its own for the field's response): 6.9 min on 16 vCPUs (Intel Xeon 6975P-C).", "pydefect, finite-size charge corrections, 6 runs: 2 to 3 s each on 4 vCPUs (AMD EPYC), summing to 17 s.", "Its runs, timed or not, include those on the perfect crystal, and the semilocal search for the defect's structures."]}}